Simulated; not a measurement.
{"series": "Mo in place of Si at the grain boundaries of CoSi2 (fluorite)", "what_changes": "the boundary", "about": "These values are gathered from the members' own records, and the series may have further members that aren't given here. A pair of members is compared in the methods that have both. The methods disagree on it if two put it in opposite orders, each by more than any stated margin, and it's otherwise too close to tell if one is within that margin. Signs are counted likewise. A percentage is null where the mean size is within the margin. Agreement between methods doesn't show that they're right.", "quantities": [{"quantity": "segregation energy, in eV: the guest's lowest form at the boundary less its lowest in the bulk, so negative where it's bound", "methods_and_checks": ["r²SCAN relaxations, from a learned potential's search, with the other methods as single points on those structures, scaled to their own lattices. They're at 0 K, with one guest in a small periodic cell. A guest is kept to its named sort of site, in the bulk too, though it may prefer another. In our tests on 6 cases in conducting compounds, twice the area moved the lowest segregation energy by 0.03 eV on average (3% of the mean size, and at most 0.05 eV), and the change in the work of separation by 0.02 eV on average (2% of the mean size, and at most 0.03 eV). Harder searches on other potentials found a form over 0.05 eV lower, in the bulk or at the boundary, in 1 of 20 random cases, and on the faces in 1 of 20. The wider cells were of NiAl, RuAl and TiN, the searches were in those, ZrN and TaN, and neither had a silicide or an antisite. Too few measurements could be compared to pass or fail our segregation energies in conducting compounds. Against the only one, a loosely measured free energy in NiAl, r²SCAN bound the guest too strongly, by 438% of the measured size."], "members": [{"member": "Σ11 (113)[1-10] symmetric tilt boundary", "r²SCAN": -0.27, "PBEsol": -0.24, "RPBE": -0.22}, {"member": "Σ5 (310)[001] symmetric tilt boundary", "r²SCAN": -0.9, "PBEsol": -0.82, "RPBE": -0.75}], "agreement": {"margin": 0.05, "all methods": {"on_each_member's_sign": {"agree": 2, "disagree": 0}, "on_each_pair's_order": {"agree": 1, "disagree": 0}}, "PBEsol against r²SCAN": {"on_each_member's_sign": {"agree": 2, "disagree": 0}, "on_each_pair's_order": {"agree": 1, "disagree": 0}, "mean_difference": 0.055, "mean_absolute_difference_as_percent_of_the_mean_size": 9.4, "mean_absolute_difference_in_changes_between_members_as_percent_of_their_mean_size": 7.9}, "RPBE against r²SCAN": {"on_each_member's_sign": {"agree": 2, "disagree": 0}, "on_each_pair's_order": {"agree": 1, "disagree": 0}, "mean_difference": 0.1, "mean_absolute_difference_as_percent_of_the_mean_size": 17.1, "mean_absolute_difference_in_changes_between_members_as_percent_of_their_mean_size": 15.9}}}, {"quantity": "change in the ideal work of separation, in eV for each guest, when the boundary is parted into two free faces, with the guest in its lowest form on or just under either face", "methods_and_checks": ["r²SCAN relaxations, from a learned potential's search, with the other methods as single points on those structures, scaled to their own lattices. They're at 0 K, with one guest in a small periodic cell. A guest is kept to its named sort of site, in the bulk too, though it may prefer another. In our tests on 6 cases in conducting compounds, twice the area moved the lowest segregation energy by 0.03 eV on average (3% of the mean size, and at most 0.05 eV), and the change in the work of separation by 0.02 eV on average (2% of the mean size, and at most 0.03 eV). Harder searches on other potentials found a form over 0.05 eV lower, in the bulk or at the boundary, in 1 of 20 random cases, and on the faces in 1 of 20. The wider cells were of NiAl, RuAl and TiN, the searches were in those, ZrN and TaN, and neither had a silicide or an antisite. Too few measurements could be compared to pass or fail our changes to cohesion in conducting compounds. r²SCAN had the right sign for 0 of 2 guests that mechanical tests find to strengthen NiAl's boundaries, or for 2 of 2 with the guest left where the cut finds it. No other compound was checked."], "members": [{"member": "Σ11 (113)[1-10] symmetric tilt boundary", "note": "In r²SCAN, on the faces, the cell without the guest is magnetic, which may be an artefact. So its faces are metastable, and the value of a guest that disturbs them is unsure by up to about 0.6 eV.", "r²SCAN": -0.49, "PBEsol": -0.62, "RPBE": -0.53}, {"member": "Σ5 (310)[001] symmetric tilt boundary", "note": "Relaxed again without the guest, the host of the lowest form on the faces ends in another form, 0.20 eV below the clean parted cell in r²SCAN. The guest's energies there count from that host. If it takes that form only once the guest has gone, they're too high by as much. In r²SCAN and RPBE, on the faces, the cell without the guest is magnetic, which may be an artefact. So its faces are metastable, and the value of a guest that disturbs them is unsure by up to about 0.6 eV. ", "r²SCAN": -1.12, "PBEsol": -1.34, "RPBE": -1.12}], "agreement": {"margin": 0.05, "all methods": {"on_each_member's_sign": {"agree": 2, "disagree": 0}, "on_each_pair's_order": {"agree": 1, "disagree": 0}}, "PBEsol against r²SCAN": {"on_each_member's_sign": {"agree": 2, "disagree": 0}, "on_each_pair's_order": {"agree": 1, "disagree": 0}, "mean_difference": -0.175, "mean_absolute_difference_as_percent_of_the_mean_size": 21.7, "mean_absolute_difference_in_changes_between_members_as_percent_of_their_mean_size": 14.3}, "RPBE against r²SCAN": {"on_each_member's_sign": {"agree": 2, "disagree": 0}, "on_each_pair's_order": {"agree": 1, "disagree": 0}, "mean_difference": -0.02, "mean_absolute_difference_as_percent_of_the_mean_size": 2.5, "mean_absolute_difference_in_changes_between_members_as_percent_of_their_mean_size": 6.3}}}]}